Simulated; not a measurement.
{"fragment": "CCHCHCO", "formula": "C4H2O", "face": "Ir(211)", "about": "Part of a network of reactions for the thermal atomic layer deposition of Ir on itself. The slab was cut from the crystal at rev-vdW-DF2's lattice (a = 3.859 Å), and is 8.5 Å thick, with its lowest 50% of atoms held. It has (111) terraces three atoms wide, between (100) steps. In rev-vdW-DF2's tests of this slab with Cl, CO and an adatom, a finer k-mesh than the energies' moved an energy of adsorption by up to 0.008 eV (0.4%), a wider cell (where the site was the same) by 0.009 eV (0.5%), and more held layers by 0.02 eV (1.2%), where the percentages are of those energies' mean size.", "method": "Plane-wave PAW DFT. rev-vdW-DF2 made the structures and vibrations, from starts that learned potentials proposed, and r²SCAN+rVV10, optB88-vdW and RPBE are single points on those structures. optB88-vdW is close kin to rev-vdW-DF2, so their agreement shows little, and RPBE has no dispersion, so it binds large fragments too weakly. A star marks what is adsorbed. Each fragment is alone in its cell on a clean face, where a film that grows is crowded and rough. Energies are electronic, with no zero-point energy unless they say so. The slab is Ir72, with its lowest 36 atoms held, in a cell of 1.09 nm² by 25 Å, with a dipole correction. Its k-mesh is 2×2 shifted for structures and 3×3 shifted for energies, which are extrapolated from a Gaussian smearing of 0.2 eV. Each energy had a search for lower electronic states. rev-vdW-DF2's also tested for a magnet, and the other methods have spin only where it found one. Free molecules and solids were relaxed in rev-vdW-DF2 too, in cells and meshes of their own, and each method has one cutoff for them and the slab. Atoms count as bonded within 1.22 times the sum of their covalent radii plus 0.1 Å, and hollows of different stacking aren't told apart. Wavenumbers are with the slab held still, so by the reduced mass the stretch of a bond to one of its atoms is too low, by up to about half where that atom is much the lighter.", "search": "The learned potential PET-MAD relaxed 112 starts, which were made by docking it at random sites. It then tried 96 changes to the lowest. Another learned potential relaxed 144 more starts. DFT relaxed 5 of the proposed structures.", "known_errors": ["Against 9 binding energies of H, O and small molecules on Ru, Rh and Ir, derived from measurements, the mean absolute error was 0.33 eV (29% of the mean size) in rev-vdW-DF2, 0.49 (43%) in r²SCAN+rVV10, 0.33 (29%) in optB88-vdW and 0.29 (25%) in RPBE. In rev-vdW-DF2, all of them were too strong. RPBE's error is mostly that of NH₃ and two alkanes, which it binds too weakly or not at all. In rev-vdW-DF2, 7 differences between them of over 0.2 eV (0.61 on average) were 25% off, and 100% had the right sign. So rev-vdW-DF2 missed our pass mark (0.2 eV and 25%, with differences under 50% off and 85% right in sign). Trends between faces are barely tested. No measured case had a halogen, a precursor or a large ligand, or was on Mo or a compound.", "A random 75 early fragments were searched again, about three times as hard and from another seed. In rev-vdW-DF2 that found a state over 0.1 eV lower (3% of a mean formation energy) in 6 of them, by at most 0.8 eV. The larger ones among them had had about 50 to 65 starts on PET-MAD, where later ones have 112."], "formation_energy_eV": {"reaction": "4 CH4(g) + H2O(g) → CCHCHCO* + 8 H2(g)", "rev-vdW-DF2": 3.66, "r²SCAN+rVV10": 4.1, "optB88-vdW": 3.67, "RPBE": 5.02, "range": "1.36 eV, 33% of their mean size (0.44 eV without RPBE)", "signs": "agree"}, "in_rev-vdW-DF2": {"bonded": "C to 3 Ir; C to 1 Ir; O to 1 Ir", "bonds_to_the_slab_Å": {"C1–Ir(s)": [1.98, 2.06, 2.06], "C6–Ir(s)": [1.99], "O7–Ir(s)": [2.11]}, "own_bonds_Å": {"C1–C2": 1.44, "C2–H3": 1.09, "C2–C4": 1.37, "C4–H5": 1.09, "C4–C6": 1.45, "C6–O7": 1.28}, "bader_charge_e": -0.61, "bader_charges_e": {"C1": -0.39, "C2": 0.02, "H3": 0.08, "C4": -0.0, "H5": 0.07, "C6": 0.63, "O7": -1.02}, "work_function_eV": {"clean": 5.53, "with_it": 5.06}, "d_band_centre_of_the_bonded_atoms_when_clean_eV": -2.0, "largest_move_of_a_slab_atom_Å": 0.12, "wavenumbers_cm-1": "86 155 211 315 380 408 441 498 565 611 735 764 904 1049 1093 1123 1313 1384 1456 3083 3100", "poses_and_their_eV_above_it_on_the_structures_mesh": [["C to 3 Ir; C to 1 Ir; O to 1 Ir", 0.0], ["C to 2 Ir; C to 1 Ir; O to 1 Ir", 0.14], ["C to 3 Ir; C to 1 Ir; O to 1 Ir", 0.2], ["C to 3 Ir; C to 1 Ir (×3)", 0.23], ["C to 3 Ir; C to 1 Ir (×2); C to 2 Ir", 0.23]], "structure_Å": "C1 0.00 0.00 1.04; C2 -0.39 -0.10 2.43; H3 -0.18 -0.99 3.01; C4 -1.06 0.99 2.91; H5 -1.46 1.08 3.92; C6 -1.31 2.01 1.90; O7 -2.17 2.95 2.06; Ir(s) -0.81 -0.88 -0.64; Ir(s) 1.72 -0.02 0.06; Ir(s) -0.51 1.75 0.10; Ir(s) -2.60 3.48 0.06"}, "run_times": ["a search for a fragment's poses with the learned potential PET-MAD (79 atoms): 834 s on 16 vCPUs (Intel Xeon).", "relaxations with a learned potential, and not DFT (79 atoms): 26 s on one shared H100.", "rev-vdW-DF2 relaxation of a slab, 6 runs (72 to 79 atoms): 37 to 207 s each on 16 vCPUs (AMD EPYC, Intel Xeon).", "rev-vdW-DF2 single point on a slab, with a search for lower electronic states, 3 runs (72 to 79 atoms): 23 to 496 s each on 16 vCPUs (AMD EPYC, Intel Xeon).", "r²SCAN+rVV10 single point on a slab, with a search for lower electronic states, 2 runs (72 to 79 atoms): 120 to 2,161 s each on 16 vCPUs (AMD EPYC, Intel Xeon).", "optB88-vdW single point on a slab, with a search for lower electronic states, 2 runs (72 to 79 atoms): 48 to 161 s each on 16 vCPUs (AMD EPYC, Intel Xeon).", "RPBE single point on a slab, with a search for lower electronic states, 2 runs (72 to 79 atoms): 37 to 118 s each on 16 vCPUs (AMD EPYC, Intel Xeon).", "rev-vdW-DF2 force constants of an adsorbate by finite differences in the DFT code, 2 runs (79 atoms): 288 to 1,021 s each on 16 vCPUs (AMD EPYC, Intel Xeon)."]}